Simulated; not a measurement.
{"formula": "La2Ni3Sn5", "space_group": "Ibam", "property": "relaxed structure and formation energy", "method": {"name": "r²SCAN", "program": "dft", "known_error": "On alloys and other crystals with few anions or none in our tests, it missed measured formation enthalpies by 0.05 eV per atom and volumes by 1.5% on average. Its competing phases and elements may have used any of our builds. Put on one zero, their energies agreed within 0.13 meV per atom in nine of ten, but about one magnetic run in fifty ended in another state."}, "notes": ["A learned potential took the relaxation's first steps, and DFT finished it. No distortion of lower symmetry was looked for, except any that an order of spins or orbitals brings, so the crystal may be unstable against one.", "The values with spin–orbit coupling rest on a further run, with no atom moved. All the others leave it out.", "The hull is built from a list of measured and predicted phases of these elements, in the same method. Most of those were relaxed by a learned potential and then loosely by DFT, which in a few left the potential's cell as it was.", "In our tests the cohesive energies of 22 transition metals missed by 0.4 eV per atom on average, and a compound carries its elements' errors in proportion.", "The states at the Fermi level are averaged over about 0.1 eV.", "A label such as Ni1 counts that element's sites, in the structure's order.", "The formation energy is relative to double hcp La, ferromagnetic fcc Ni and grey Sn.", "Our list of phases has no other structure of this formula, so none was compared.", "r²SCAN puts grey tin, the reference for Sn, about 0.1 eV per atom too far below white tin, the metal (against the real difference in Mehl et al., arXiv:2010.07168). So a metal's formation energy can be about 0.1 eV too high for each Sn atom, as our fit to measured intermetallics also finds, with a wide scatter. That changes its energy above the hull only where elemental Sn is a competing phase."], "structure": {"cell": {"a": 10.528, "b": 12.787, "c": 6.447}, "sites": [["La", "8j", 0.2404, 0.3624, 0], ["Ni", "4a", 0, 0, 0.25], ["Ni", "8j", 0.1105, 0.6319, 0], ["Sn", "4b", 0.5, 0, 0.25], ["Sn", "8g", 0, 0.2424, 0.25], ["Sn", "8j", 0.1556, 0.0948, 0]], "relaxed_in": "r²SCAN", "before_relaxation": {"source": "a calculated one from the Alexandria database", "space_group": "Ibam", "cell": {"a": 10.6, "b": 12.872, "c": 6.472}, "sites": [["La", "8j", 0.2382, 0.3602, 0], ["Ni", "4a", 0, 0, 0.25], ["Ni", "8j", 0.1087, 0.634, 0], ["Sn", "4b", 0.5, 0, 0.25], ["Sn", "8g", 0, 0.2382, 0.25], ["Sn", "8j", 0.1593, 0.0924, 0]]}}, "values": {"formation_energy_eV_per_atom": -0.568, "energy_above_hull_meV_per_atom": 34, "cohesive_energy_eV_per_atom": 4.38, "band_gap_eV": 0.0, "states_at_fermi_level_per_eV_per_atom": 0.35, "unenhanced_sommerfeld_coefficient_mJ_per_K2_per_mol_of_atoms": 0.82, "density_g_per_cm3": 8.02, "volume_Å3_per_atom": 21.7, "magnetic_order": "none", "formation_energy_with_spin_orbit_eV_per_atom": -0.567, "band_gap_with_spin_orbit_eV": 0.0, "states_at_fermi_level_with_spin_orbit_per_eV_per_atom": 0.35, "dimensions_of_bonding": 3, "is_polar": false, "nearest_neighbours_Å": {"Ni–Sn": 2.51, "La–Sn": 3.17}, "neighbours": {"La": "10 Sn at 3.17 to 3.54 Å and 7 Ni at 3.34 to 3.71 Å", "Ni1": "6 Sn (4 at 2.60 and 2 at 3.10 Å), 2 Ni at 3.22 Å and 4 La at 3.63 Å", "Ni2": "5 Sn (1 at 2.51, 2 at 2.56 and 2 at 2.61 Å) and 3 La (1 at 3.34 and 2 at 3.50 Å)", "Sn1": "4 Ni at 2.61 Å, 4 Sn (2 at 3.22 and 2 at 3.29 Å) and 4 La at 3.48 Å", "Sn2": "3 Ni (2 at 2.56 and 1 at 3.10 Å, the nearest two 102° apart), 5 Sn (2 at 2.97, 2 at 3.22 and 1 at 3.29 Å) and 4 La (2 at 3.37 and 2 at 3.44 Å)", "Sn3": "3 Ni (1 at 2.51 and 2 at 2.60 Å), 2 Sn at 2.97 Å and 4 La (1 at 3.17, 2 at 3.45 and 1 at 3.54 Å)"}, "lowest_mixture_of_other_formulas": [{"formula": "LaNiSn2", "space_group": "Cmcm", "share_of_atoms": 0.733, "formation_energy_eV_per_atom": -0.698, "structure_is_from": "the Materials Project"}, {"formula": "Ni6Sn5", "space_group": "C2/c", "share_of_atoms": 0.183, "formation_energy_eV_per_atom": -0.226, "structure_is_from": "our own calculations"}, {"formula": "LaNiSn3", "space_group": "Cmmm", "share_of_atoms": 0.083, "formation_energy_eV_per_atom": -0.586, "structure_is_from": "OQMD"}], "energy_above_that_mixture_meV_per_atom": 34}, "notes_on_the_results": {"notes": ["The relaxed crystal is itself among the listed phases, one from Alexandria.", "No lower state came from starting with parallel spins."]}, "run_times": {"relaxation_and_ground_state": ["The learned potential PET-OMat, first guess at the structure, which DFT may not use (20 atoms): 12 s on 4 vCPUs (AMD EPYC).", "r²SCAN single point, 2 runs (20 atoms): 45 s (96 k-points, light settings) and 46 s (24 k-points, spin-polarised) on 4 vCPUs (Intel Xeon).", "r²SCAN single point, 3 runs (20 atoms): from 29 s to 48 s (both of those: 96 k-points, spin-polarised, light settings) on 16 vCPUs (Intel Xeon), summing to 1.8 min.", "r²SCAN relaxation (20 atoms, 96 k-points, 5 steps): 46 s on 16 vCPUs (Intel Xeon).", "r²SCAN single point with band energies (20 atoms, 96 k-points, bands at 117 k-points): 22 s on 16 vCPUs (AMD EPYC).", "r²SCAN single point with density of states (20 atoms, 45 k-points, 360-point k-mesh for the density of states): 23 s on 16 vCPUs (Intel Xeon).", "r²SCAN+SOC single point with density of states (20 atoms, 45 k-points, 360-point k-mesh for the density of states): 2.5 min on 16 vCPUs (Intel Xeon).", "Together these used 1.7 vCPU-hours."]}}